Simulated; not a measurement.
{"formula": "MgTiIrPt", "space_group": "F-43m", "property": "Mössbauer parameters", "of": {"nucleus": "193Ir"}, "method": {"name": "r²SCAN", "program": "dft", "known_error": "In our tests its isomer shifts missed 7 measured ones by 0.12 mm/s on average, of a range of 2.5, but none was in an alloy."}, "notes": ["The parameters are for atoms at rest. They are calculated with harder PAW data than usual. Velocities are for the γ ray of 73 keV.", "The isomer shift is against Ir metal, from the density at the nucleus by a straight line that is fitted to the measured shifts of 7 sites. So few sites make the known error itself unsure, and five of them are complex ions, which we calculated in salts of our own choice.", "The values leave out spin–orbit coupling."], "values": {"sites": {"Ir": {"isomer_shift_mm_per_s": 0.96, "quadrupole_splitting_mm_per_s": 0}}}, "structure": {"cell": {"a": 6.229}, "sites": [["Mg", "4a", 0, 0, 0], ["Ti", "4b", 0.5, 0.5, 0.5], ["Ir", "4c", 0.25, 0.25, 0.25], ["Pt", "4d", 0.75, 0.75, 0.75]], "relaxed_in": "r²SCAN", "starting_structure": "a calculated one from the Alexandria database"}, "ground_state": {"method": "r²SCAN", "program": "dft", "energy_above_hull_meV_per_atom": 94, "magnetic_order": "none"}, "notes_on_the_results": {"notes": ["By Löwdin's projections, Ir's d orbitals hold 8.28 electrons. These counts move charge from anions to cations, so they compare only between sites with like neighbours, and to about 0.03 electron."]}, "run_times": {"this_property": ["r²SCAN single point with electric field gradients, 2 runs (4 atoms, 800 eV cutoff): 72 s (19×19×19 k-mesh) and 2.5 min (25×25×25 k-mesh) on 4 vCPUs (Intel Xeon).", "r²SCAN single point (4 atoms, 15×15×15 k-mesh): 14 s on 4 vCPUs (Intel Xeon).", "Together these used 16 vCPU-minutes."]}}